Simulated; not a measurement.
{"title": "HBr turning PH₂ into PH₃, on bare GaP(110) (after 2 HBr)", "sort": "an anion's removal by an acid", "process": "chemical etching, by neutral molecules or atoms in a vacuum, with no ions, light or solvent", "equation": "*Ga + *PH₂ + HBr(g) → *Ga–Br + PH₃(g)", "notation": "A star marks an atom that is bound to the rest of the solid, a dot a dangling bond, and (g) one molecule or atom in the gas. A cation is written with every halogen that touches it, shared ones included, and without its other anions, so that isn't its valence.", "surface": "bare GaP(110). The surface had already been through *Ga + *P + HBr(g) → *Ga–Br + *P–H. Then came *Ga + *PH + HBr(g) → *Ga–Br + *PH–H. Each earlier step gave the lowest such product that a search found, whatever its barrier.", "molecules": ["HBr, hydrogen bromide"], "series": [{"series": "A molecule parts over two of the surface's atoms (the etchant: HBr; the proton's relay: none; the earlier steps: 2 × HBr on one anion; the atoms to which its halves are drawn: a cation and PH₂)", "what_changes": "the surface and its site", "here": "bare GaP(110); Ga and PH₂"}, {"series": "A molecule parts over two of the surface's atoms (the etchant: HX; the proton's relay: none; the surface: bare GaP(110); the earlier steps: 2 × HX on one P; the atoms to which its halves are drawn: Ga and PH₂)", "what_changes": "the halogen X", "here": "Br"}], "method": {"slab": "The slab was cut from the bulk crystal, with 5 atomic layers and a bare, relaxed back. The lowest 2 are held. For this record DFT relaxed all but the 24 held atoms of the slab's 64 (Ga₃₀P₃₀H₂Br₂), in a periodic cell of 11.53 by 10.87 Å at 90° (1.25 nm²) that is 25 Å high.", "dft": "Plane-wave PAW DFT, with a cutoff of 510 eV (around which the plane waves fade out), a 2×2 mesh of k-points shifted from Γ by 0.5 and 0.5 of a step, Gaussian smearing of 0.01 eV and a dipole correction. Each gas is one molecule in a box, at the same cutoff. Structures were converged on r²SCAN+rVV10's own forces, to 0.03 eV/Å unless a doubt says otherwise, by our optimiser, in which a learned potential only chooses the next point. Each energy is then a single point with a search for lower electronic states, magnetic ones included. The values in HSE06-D3(BJ), rev-vdW-DF2, RPBE and ωB97M-V are such single points on r²SCAN+rVV10's structures, and not those methods' own minima or saddles. RPBE has no dispersion term, so can put a state that dispersion binds, as it does a large adsorbed molecule, far too high.", "search": "Paths were searched with the potential PET-MAD (PET-MAD-S 1.6, learned from r²SCAN without spin), with D3(BJ) added. From 5 choices of reacting atoms it relaxed 118 poses with the bonds half made, tried to climb from 12 of them to saddles, and drove the bonds from 10 other starts, and found 5 paths, repeats included. The choices were of these sorts: over two bonded atoms; over two atoms that aren't bonded. 2 of the lowest paths were then tried in DFT. The record gives one that runs downhill from the gas if there is one, and otherwise the lowest, preferring those without side reactions. Each saddle has a negative curvature in DFT, and was followed down on both sides. A lower path, or another reaction altogether, may exist. Any barrier between the gas and the path's start wasn't searched for in DFT. Beside those counts, a second search from 29 new starts, with another learned potential, offered DFT no further path. The lowest product was also sought by a second search, from new starts.", "zero_point_terms": "They are harmonic, from the vibrations of 17 atoms at and around the reacting bonds, with all the others held.", "warnings": "The optimiser's points go through the program's interface for dynamics, which can warn of a trajectory's energy whenever the search jumps to an unrelated structure. A real change of electronic state at a given structure shows against its single point, and is then listed as a doubt."}, "known_errors": ["This sort of step hasn't been checked against measurements. Where 17 saddles from the same search were set against experiments, mostly for small molecules on silicon and metals, r²SCAN+rVV10's energy from the gas was off by 0.38 eV on average (70% of their mean size), and too low in 16.", "In a random 44 steps with a whole barrier, a harder search from another seed moved that by a mean 0.04 eV (3%), and lowered no highest saddle by over 0.05 eV, but in two it found only a barrier 0.3 or 0.5 eV (5 or 48%) higher. Of eight with a partial or stray path, it lowered one by 1.05 eV (75% of those barriers' mean). Of 11 with no barrier, it gave a saddle in one. ", "Energies are electronic ones, extrapolated to no smearing, with no zero-point, thermal or entropy terms and no spin–orbit coupling. They hold for this slab and coverage, and the slab's size wasn't varied for this case.", "A surface that earlier steps prepared may not be in its lowest form. "], "doubts": ["Some of these results are doubtful; see the notes after them."], "reacting_bonds": {"mechanism_searched": "The molecule's Br goes to Ga. Its H goes to PH₂, which leaves as PH₃.", "site_and_mechanism": "over two atoms that aren't bonded", "bonds_to_form": ["Ga51–Br65", "P55–H66"], "bonds_to_break": ["Br65–H66"], "bonds_free_to_break_or_stay": ["P55–Ga40", "P55–Ga49"]}, "outcome": "One saddle was found on the path. The step's largest rise is from the path's start to the products apart.", "values": [{"quantity": "barrier, for a later part of the step", "definition": "The energy of the saddle less that of the path's start.", "eV": {"r²SCAN+rVV10": 0.78, "HSE06-D3(BJ)": 0.83, "rev-vdW-DF2": 0.72, "RPBE": 0.71, "ωB97M-V": 0.87}, "agreement": "The slab's 4 methods with dispersion span 0.15 eV, or 19% of r²SCAN+rVV10's value.", "zero_point_term_to_add_eV": {"r²SCAN+rVV10": -0.07}}, {"quantity": "saddle's energy from the gas, for a later part of the step", "definition": "The energy of the saddle less that of the reactants apart. It's negative where the saddle lies below the gas's level.", "eV": {"r²SCAN+rVV10": 0.22, "HSE06-D3(BJ)": 0.23, "rev-vdW-DF2": 0.23, "RPBE": 0.81, "ωB97M-V": 0.44}, "agreement": "The slab's 4 methods with dispersion agree on the sign, and span 0.22 eV, or 100% of r²SCAN+rVV10's value. RPBE, without dispersion, has the same sign as r²SCAN+rVV10.", "zero_point_term_to_add_eV": {"r²SCAN+rVV10": -0.04}}, {"quantity": "reverse barrier, for a part of the step", "definition": "The energy of the saddle less that of the path's end.", "eV": {"r²SCAN+rVV10": 0.71, "HSE06-D3(BJ)": 0.73, "rev-vdW-DF2": 0.67, "RPBE": 0.68, "ωB97M-V": 0.96}, "agreement": "The slab's 4 methods with dispersion span 0.29 eV, or 41% of r²SCAN+rVV10's value.", "zero_point_term_to_add_eV": {"r²SCAN+rVV10": -0.12}}, {"quantity": "largest rise", "definition": "Each method's own largest rise from one state to a later one, between the reactants and the products, among the states that it calculated. In r²SCAN+rVV10 it's from the path's start to the products apart. In r²SCAN+rVV10 its surface after the step lies 1.41 eV above the lowest product found, so a better way to the gas may need up to that much less.", "eV": {"r²SCAN+rVV10": 1.08, "HSE06-D3(BJ)": 1.31, "rev-vdW-DF2": 0.88, "RPBE": 0.81, "ωB97M-V": 1.01}, "agreement": "The slab's 4 methods with dispersion span 0.43 eV, or 40% of r²SCAN+rVV10's value.", "zero_point_term_to_add_eV": {"r²SCAN+rVV10": -0.03}}, {"quantity": "adsorption energy", "definition": "The energy of the path's start less that of the reactants apart. It's negative where the gas binds, before it reacts. Only places near the reacting sites were searched.", "eV": {"HSE06-D3(BJ)": -0.6, "rev-vdW-DF2": -0.49, "RPBE": 0.11, "ωB97M-V": -0.43}, "zero_point_term_to_add_eV": {"r²SCAN+rVV10": 0.03}}, {"quantity": "reaction energy", "definition": "The energy of the products apart less that of the reactants apart. It's negative where the step releases energy. The surface after was relaxed from this path's end, and may not be in its lowest form.", "eV": {"r²SCAN+rVV10": 0.52, "HSE06-D3(BJ)": 0.71, "rev-vdW-DF2": 0.39, "RPBE": 0.15, "ωB97M-V": 0.49}, "agreement": "The slab's 4 methods with dispersion agree on the sign, and span 0.32 eV, or 62% of r²SCAN+rVV10's value. RPBE, without dispersion, has the same sign as r²SCAN+rVV10.", "zero_point_term_to_add_eV": {"r²SCAN+rVV10": 0.0}}, {"quantity": "reaction energy to the lowest product found", "definition": "The same equation's energy, to the lowest product of a separate search over sites and conformers, which a learned potential proposed and DFT relaxed. No path to that product was calculated. This case's series take this value. Its route or site: over two atoms that aren't bonded. In it Ga40 is bonded to P44, P46, P34 and Br65; Ga49 is bonded to Br61, P59, P43 and Br65; Ga51 is bonded to Br63, P57, P45 and Br65; Br65 is bonded to Ga40, Ga51 and Ga49.", "eV": {"r²SCAN+rVV10": -0.88, "HSE06-D3(BJ)": -0.78, "rev-vdW-DF2": -0.89, "RPBE": -0.94, "ωB97M-V": -0.96}, "agreement": "The slab's 4 methods with dispersion agree on the sign, and span 0.18 eV, or 20% of r²SCAN+rVV10's value. RPBE, without dispersion, has the same sign as r²SCAN+rVV10."}, {"quantity": "reaction energy before anything leaves", "definition": "The energy of the path's end less that of the reactants apart.", "eV": {"r²SCAN+rVV10": -0.49, "HSE06-D3(BJ)": -0.5, "rev-vdW-DF2": -0.44, "RPBE": 0.13, "ωB97M-V": -0.52}, "agreement": "The slab's 4 methods with dispersion agree on the sign, and span 0.08 eV, or 16% of r²SCAN+rVV10's value. RPBE, without dispersion, has the opposite sign to r²SCAN+rVV10.", "zero_point_term_to_add_eV": {"r²SCAN+rVV10": 0.08}}, {"quantity": "desorption energy of what leaves", "definition": "The energy of the products apart less that of the path's end. It includes the surface's relaxation afterwards, and no barrier to it was searched for. In r²SCAN+rVV10 its surface after the step lies 1.41 eV above the lowest product found, so a better way to the gas may need up to that much less.", "eV": {"r²SCAN+rVV10": 1.02, "HSE06-D3(BJ)": 1.21, "rev-vdW-DF2": 0.82, "RPBE": 0.02, "ωB97M-V": 1.01}, "agreement": "The slab's 4 methods with dispersion agree on the sign, and span 0.39 eV, or 38% of r²SCAN+rVV10's value.", "zero_point_term_to_add_eV": {"r²SCAN+rVV10": -0.08}}], "states": {"about": "All of these are r²SCAN+rVV10's, unless a key names another method. An atom's number is its place in the cell, and a bonded neighbour is any atom within about 1.3 times the sum of the covalent radii, which at a saddle can be a mere contact. Energies count from the surface before the step, with any arriving gas far away. An imaginary wavenumber is from DFT's curvature along a direction that the optimiser's model gave, so its size is a lower limit. Stiff vibrations are the harmonic ones above 1300 cm⁻¹, of the atoms around the reacting bonds alone. A slab's gap and edges are those of the whole thin slab at its k-points, surface states and underside included, so they aren't the material's own. Those points omit Γ, so they can overstate even the slab's gap, and serve only to compare states. Where a molecule has no bound empty level, its LUMO is a state of its box. The dipole is the whole cell's, and is positive where its positive end is on top.", "in_order": [{"state": "the surface before the step", "is": "a minimum", "lengths_Å": {"P55–Ga40": 2.37, "P55–Ga49": 2.41}, "stiff_vibrations_per_cm": [2378, 2429], "bonded_neighbours_Å": {"Ga40": "P46 2.33, P44 2.34, P34 2.35, P55 2.37", "Ga49": "Br61 2.32, P59 2.32, P43 2.36, P55 2.41", "Ga51": "P57 2.27, P45 2.30, Br63 2.29", "P55": "H62 1.41, H64 1.41, Ga40 2.37, Ga49 2.41"}, "bader_charges_e": {"Ga40": 0.92, "Ga49": 1.04, "Ga51": 0.99, "P55": 0.7}, "gap_eV": {"r²SCAN+rVV10": 1.8, "HSE06-D3(BJ)": 2.25}, "band_edges_from_the_vacuum_eV": {"r²SCAN+rVV10": {"highest_filled": -6.18, "lowest_empty": -4.38}, "HSE06-D3(BJ)": {"highest_filled": -6.46, "lowest_empty": -4.21}}, "dipole_e_Å": -0.27}, {"state": "the arriving gas", "is": "a molecule of HBr", "lengths_Å": {"Br65–H66": 1.42}, "stiff_vibrations_per_cm": [2637], "bonded_neighbours_Å": {"Br65": "H66 1.42", "H66": "Br65 1.42"}, "bader_charges_e": {"Br65": -0.13, "H66": 0.13}, "homo_lumo_gap_eV": {"r²SCAN+rVV10": 6.8, "HSE06-D3(BJ)": 7.31}}, {"state": "the path's start", "is": "a minimum", "lengths_Å": {"Ga51–Br65": 2.58, "P55–H66": 3.43, "Br65–H66": 1.52, "P55–Ga40": 2.38, "P55–Ga49": 3.47}, "stiff_vibrations_per_cm": [1631, 2379, 2436], "bonded_neighbours_Å": {"Ga40": "P44 2.32, P46 2.33, P34 2.34, P55 2.38", "Ga49": "P59 2.24, P43 2.30, Br61 2.38", "Ga51": "P57 2.27, P45 2.33, P55 2.39, Br65 2.58", "P55": "H62 1.41, H64 1.41, Ga40 2.38, Ga51 2.39", "Br65": "H66 1.52, Ga51 2.58", "H66": "Br65 1.52"}, "bader_charges_e": {"Ga40": 0.91, "Ga49": 0.95, "Ga51": 0.94, "P55": 0.69, "Br65": -0.23, "H66": 0.25, "sum over the atoms from the gas": 0.02}, "gap_eV": {"r²SCAN+rVV10": 1.8, "HSE06-D3(BJ)": 2.25}, "dipole_e_Å": -0.08, "other_bonds_since_the_reactants": "Ga51–P55 and Ga53–Br63 formed, and Ga51–Br63 parted"}, {"state": "the saddle", "is": "a saddle", "energy_eV": 0.22, "lengths_Å": {"Ga51–Br65": 2.51, "P55–H66": 1.9, "Br65–H66": 1.62, "P55–Ga40": 2.44, "P55–Ga49": 3.45}, "angles_deg": {"H66–Br65–Ga51": 62, "Br65–H66–P55": 160, "Ga40–P55–H66": 155, "Ga49–P55–H66": 81}, "imaginary_wavenumber_per_cm": 423, "stiff_vibrations_per_cm": [2319, 2432], "bonded_neighbours_Å": {"Ga40": "P46 2.32, P44 2.33, P34 2.35, P55 2.44", "Ga49": "P59 2.26, P43 2.32, Br61 2.29", "Ga51": "P57 2.24, P45 2.29, P55 2.76, Br65 2.51", "P55": "H62 1.41, H64 1.42, Ga40 2.44, Ga51 2.76", "Br65": "H66 1.62, Ga51 2.51", "H66": "Br65 1.62"}, "bader_charges_e": {"Ga40": 0.91, "Ga49": 0.99, "Ga51": 0.93, "P55": 0.7, "Br65": -0.28, "H66": 0.18}, "gap_eV": {"r²SCAN+rVV10": 1.77, "HSE06-D3(BJ)": 2.22}, "dipole_e_Å": -0.2, "other_bonds_since_the_reactants": "Ga53–Br63 formed, and Ga51–Br63 parted"}, {"state": "the path's end", "is": "a minimum", "energy_eV": -0.49, "lengths_Å": {"Ga51–Br65": 2.28, "P55–H66": 1.42, "Br65–H66": 2.87, "P55–Ga40": 2.52, "P55–Ga49": 3.52}, "stiff_vibrations_per_cm": [2353, 2437, 2452], "bonded_neighbours_Å": {"Ga40": "P46 2.32, P44 2.32, P34 2.34, P55 2.52", "Ga49": "P59 2.26, P43 2.32, Br61 2.28", "Ga51": "P57 2.26, P45 2.32, Br65 2.28", "P55": "H62 1.41, H64 1.41, H66 1.42, Ga40 2.52", "Br65": "Ga51 2.28", "H66": "P55 1.42"}, "bader_charges_e": {"Ga40": 0.91, "Ga49": 0.97, "Ga51": 0.97, "P55": 1.54, "Br65": -0.49, "H66": -0.45}, "gap_eV": {"r²SCAN+rVV10": 1.76, "HSE06-D3(BJ)": 2.21}, "dipole_e_Å": -0.32, "other_bonds_since_the_reactants": "Ga53–Br63 formed, and Ga51–Br63 parted"}, {"state": "the surface after the step", "is": "a minimum", "lengths_Å": {"Ga51–Br65": 2.27}, "bonded_neighbours_Å": {"Ga40": "P44 2.28, P46 2.28, P34 2.29", "Ga49": "P59 2.26, P43 2.34, Br61 2.27", "Ga51": "P57 2.26, P45 2.34, Br65 2.27", "Br65": "Ga51 2.27"}, "bader_charges_e": {"Ga40": 0.85, "Ga49": 0.99, "Ga51": 0.99, "Br65": -0.48}, "gap_eV": {"r²SCAN+rVV10": 1.67, "HSE06-D3(BJ)": 2.16}, "band_edges_from_the_vacuum_eV": {"r²SCAN+rVV10": {"highest_filled": -6.49, "lowest_empty": -4.82}, "HSE06-D3(BJ)": {"highest_filled": -6.79, "lowest_empty": -4.64}}, "dipole_e_Å": -0.57, "other_bonds_since_the_reactants": "Ga53–Br63 formed, and Ga51–Br63 parted"}, {"state": "the leaving gas", "is": "a molecule of PH₃", "lengths_Å": {"P55–H66": 1.42}, "stiff_vibrations_per_cm": [2397, 2403, 2404], "bonded_neighbours_Å": {"P55": "H66 1.42, H62 1.42, H64 1.42", "H66": "P55 1.42"}, "bader_charges_e": {"P55": 1.52, "H66": -0.51}, "homo_lumo_gap_eV": {"r²SCAN+rVV10": 6.77, "HSE06-D3(BJ)": 6.92}}]}, "structures": {"about": "Positions in Å of the reacting groups and the atoms that hold them, with the vacuum along +z. The minima and saddles are r²SCAN+rVV10's. The slab is periodic in its plane, so two bonded atoms may be printed a cell apart.", "the path's start": "P34 5.76 1.34 10.03; Ga40 5.76 2.82 11.84; P43 3.84 -1.40 11.97; P44 3.80 4.05 11.94; P45 7.70 -1.37 12.01; P46 7.74 4.06 11.89; Ga49 3.19 -0.22 13.84; Ga51 7.97 0.15 13.75; P55 6.11 1.66 13.88; P57 9.67 1.61 14.10; P59 1.89 1.58 14.13; Br61 4.02 -1.16 15.86; H62 6.52 2.63 14.82; H64 4.93 1.24 14.53; Br65 7.58 -1.17 15.93; H66 6.07 -1.20 15.79", "the saddle": "P34 5.76 1.34 10.04; Ga40 5.80 2.78 11.90; P43 3.82 -1.37 12.00; P44 3.82 4.02 11.96; P45 7.69 -1.41 11.96; P46 7.73 4.06 11.89; Ga49 3.15 -0.24 13.91; Ga51 8.22 0.01 13.67; P55 6.03 1.65 14.05; P57 9.65 1.68 14.08; P59 1.86 1.60 14.11; Br61 3.83 -1.20 15.87; H62 6.53 2.71 14.85; H64 4.70 1.65 14.54; Br65 7.48 -0.91 15.89; H66 6.57 0.24 15.20", "the path's end": "P34 5.77 1.33 10.06; Ga40 5.77 2.85 11.83; P43 3.83 -1.39 11.99; P44 3.79 4.06 11.91; P45 7.70 -1.39 11.99; P46 7.74 4.06 11.91; Ga49 3.18 -0.22 13.89; Ga51 8.34 -0.22 13.89; P55 5.77 2.14 14.24; P57 9.62 1.62 14.09; P59 1.90 1.62 14.09; Br61 3.95 -1.12 15.84; H62 6.86 2.73 14.91; H64 4.67 2.70 14.91; Br65 7.60 -1.13 15.85; H66 5.79 0.85 14.83"}, "notes_on_the_results": {"doubts": ["By the path's start Br63 has already moved by over 1 Å, with Ga51–P55 and Ga53–Br63 formed, and Ga49–P55 and Ga51–Br63 parted. No saddle was located for that, and one may lie higher."]}, "run_times": ["search for the lowest product with the learned potential PET-MAD and D3(BJ), 3 runs (62 to 66 atoms): 103 to 174 s each on 16 vCPUs (AMD EPYC, Intel Xeon).", "r²SCAN+rVV10 relaxation, with the learned potential PET-MAD choosing the steps, 14 runs (60 to 66 atoms): 44 to 227 s each on 16 vCPUs (AMD EPYC, Intel Xeon).", "r²SCAN+rVV10 single point, with a search for lower electronic states, 17 runs (60 to 66 atoms): 68 to 255 s each on 16 vCPUs (AMD EPYC, AMD EPYC 9755, Intel Xeon, Intel Xeon 6975P-C).", "r²SCAN+rVV10 relaxation of a molecule in the DFT code, with the learned potential PET-MAD choosing the steps, 3 runs (2 to 4 atoms): 11 to 42 s each on 8 vCPUs (AMD EPYC, Intel Xeon).", "r²SCAN+rVV10 single point of a molecule in the DFT code, with a search for lower electronic states, 3 runs (2 to 4 atoms): 13 to 24 s each on 8 vCPUs (AMD EPYC, AMD EPYC 9755, Intel Xeon).", "relaxations with the learned potential PET-MAD and D3(BJ), 2 runs (62 to 64 atoms): 60 to 61 s each on 8 vCPUs (Intel Xeon).", "search for the step's paths with the learned potential PET-MAD and D3(BJ) (66 atoms): 1,346 s on 16 vCPUs (Intel Xeon).", "starts for a second search with the learned potential PET-MAD and D3(BJ) (66 atoms): 102 s on 8 vCPUs (Intel Xeon).", "searches for saddles and their ends with a learned potential, and not DFT (66 atoms): 30 s on one shared H100.", "r²SCAN+rVV10 search for saddles and their ends in the DFT code, with the learned potential PET-MAD choosing the steps (66 atoms): 484 s on 16 vCPUs (AMD EPYC).", "first guesses at the step's saddles with the learned potential PET-MAD and D3(BJ) (66 atoms): 147 s on 16 vCPUs (Intel Xeon).", "relaxations with a learned potential, and not DFT (62 atoms): 14 s on one shared H100.", "checks of the proposed structures with the learned potential PET-MAD and D3(BJ) (66 atoms): 26 s on 8 vCPUs (Intel Xeon).", "rev-vdW-DF2 single point, with a search for lower electronic states, 2 runs (62 to 64 atoms): 51 to 144 s each on 16 vCPUs (AMD EPYC, Intel Xeon).", "RPBE single point, with a search for lower electronic states, 2 runs (62 to 64 atoms): 44 to 196 s each on 16 vCPUs (AMD EPYC, Intel Xeon).", "HSE06-D3(BJ) single point, with a search for lower electronic states, 2 runs (62 to 64 atoms): 18 to 20 s each on one H100.", "ωB97M-V single point, with a search for lower electronic states, 2 runs (62 to 64 atoms): 38 to 45 s each on one H100.", "rev-vdW-DF2 single point of a molecule in the DFT code, with a search for lower electronic states, 2 runs (2 to 4 atoms): 11 to 12 s each on 8 vCPUs (AMD EPYC).", "RPBE single point of a molecule in the DFT code, with a search for lower electronic states, 2 runs (2 to 4 atoms): 6 to 9 s each on 8 vCPUs (AMD EPYC).", "HSE06-D3(BJ) single point of a molecule in the DFT code, with a search for lower electronic states, 2 runs (2 to 4 atoms): 15 to 16 s each on 8 vCPUs (AMD EPYC).", "ωB97M-V single point of a molecule in the DFT code, with a search for lower electronic states, 2 runs (2 to 4 atoms): 37 to 38 s each on 8 vCPUs (AMD EPYC).", "rev-vdW-DF2 single points on 4 structures in the DFT code, with a search for lower electronic states (66 atoms): 363 s on 16 vCPUs (Intel Xeon).", "RPBE single points on 4 structures in the DFT code, with a search for lower electronic states (66 atoms): 217 s on 16 vCPUs (AMD EPYC).", "HSE06-D3(BJ) single points on 4 structures in the DFT code, with a search for lower electronic states (66 atoms): 70 s on one H100.", "ωB97M-V single points on 4 structures in the DFT code, with a search for lower electronic states (66 atoms): 155 s on one H100.", "r²SCAN+rVV10 force constants by finite differences in the DFT code, 5 runs (62 to 66 atoms): 886 to 1,418 s each on 16 vCPUs (AMD EPYC, Intel Xeon).", "r²SCAN+rVV10 force constants by finite differences in the DFT code, 2 runs (2 to 4 atoms): 19 to 43 s each on 8 vCPUs (AMD EPYC)."]}